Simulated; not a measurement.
{"formula": "Ba4Tc3O10", "space_group": "I4/mmm", "property": "refractive index and optical absorption", "method": {"name": "r²SCAN by independent particles, moved to HSE06's gap, without excitons, local fields, phonons or spin–orbit coupling", "program": "dft", "known_error": "We have no test on magnets, and in our tests on 54 other crystals with direct gaps over 1.2 eV, it missed the refractive index measured below the gap by 3% on average."}, "notes": ["In a magnet one shift for all transitions is crude, and those within an ion's own shell, which colour many such crystals, are missing.", "The onsets share the error of HSE06's gap. In our one test on a magnet of a 4d or 5d metal HSE06's gap was about 2 eV wider than the measured one, and in 44 magnetic insulators of 3d metals it missed by 0.7 eV on average.", "The remaining notes are on the crystal's structure and ground state.", "r²SCAN can choose the wrong magnetic order, or give one to a crystal that really has none."], "caution": "The crystal's structure or ground state is in some doubt; see the notes after the results.", "values": {"refractive_index_at_long_wavelengths": 2.43, "electronic_permittivity": 5.91, "refractive_index_at_589_nm": 2.62, "refractive_index_at_589_nm_by_polarisation": {"across c": 2.65, "along c": 2.56}, "birefringence_at_long_wavelengths": 0.047, "birefringence_at_589_nm": 0.087, "abbe_number": 7.9, "onset_of_direct_absorption_at_1_per_μm_eV": 3.13, "onset_above_band_gap_eV": 0.4, "onset_of_direct_absorption_at_10_per_μm_eV": 3.23, "direct_absorption_at_589_nm_per_μm": 0, "efficiency_of_an_ideal_solar_cell_0.5_μm_thick_by_direct_absorption_percent": 3.0}, "structure": {"cell": {"a": 4.032, "c": 29.551}, "sites": [["Ba", "4e", 0, 0, 0.2977], ["Ba", "4e", 0, 0, 0.4321], ["Tc", "2a", 0, 0, 0], ["Tc", "4e", 0, 0, 0.1378], ["O", "4c", 0, 0.5, 0], ["O", "4e", 0, 0, 0.0683], ["O", "4e", 0, 0, 0.2059], ["O", "8g", 0, 0.5, 0.1378]], "relaxed_in": "r²SCAN", "starting_structure": "a calculated one from the Alexandria database"}, "ground_state": {"method": "r²SCAN", "program": "dft", "energy_above_hull_meV_per_atom": 0, "magnetic_order": "antiferromagnetic"}, "notes_on_the_results": {"notes": ["Every transition is moved up by 1.29 eV, which makes the least direct gap 2.79 eV, as in HSE06. The band gap in HSE06 is 2.73 eV, and without phonons nothing is absorbed between the two.", "The transition across r²SCAN's least direct gap is forbidden or nearly so: its Kane energy 2|p|²/m is under 0.01 eV. The first transition at that point whose mean Kane energy is 1 eV or more lies 2.13 eV higher.", "Direct absorption that is under 1 per μm, but can still matter in a thick piece, begins at the least direct gap of 2.79 eV.", "Some polarisation reaches 1 per μm at 3.11 eV, and at 3.22 eV all of them do, a spread of 0.11 eV. By axis, it is first reached at 3.20 eV across c and 3.11 eV along c.", "Up to 10 eV, the mean ε₂, smoothed by 0.1 eV, has peaks of 14 at 3.5 eV, 6.6 at 5.8 eV and 6.5 at 7.8 eV.", "Sunlight (AM1.5G) offers 3.7 mA/cm² above the band gap of 2.73 eV, of which a film 500 nm thick on a mirror, with no reflection at its front, absorbs 1.4 by direct transitions. With only the radiative loss of a perfect absorber with that gap, a film's efficiency would be 3.0%.", "The remaining notes are on the crystal's structure and ground state.", "Without a U, the gap in r²SCAN of a compound with moments on an open d shell can be several times too narrow."]}, "run_times": {"this_property": ["HSE06 single point with band energies (34 atoms, 20 k-points, bands at 6 k-points, spin-polarised): 2.2 min on 16 vCPUs (Intel Xeon).", "r²SCAN single point with independent-particle optics (34 atoms, 80 k-points, 40-point k-mesh for the optics, 318 bands, k·p interpolation between the k-points, spin-polarised): 3.1 min on 16 vCPUs (Intel Xeon).", "r²SCAN single point with independent-particle optics (34 atoms, 80 k-points, 1 k-point for the optics, 114 empty bands, spin-polarised): 2.6 min on 16 vCPUs (Intel Xeon).", "Together these used 2.1 vCPU-hours."]}}